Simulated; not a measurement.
{"material": "amorphous SiO₂/largely crystalline HfO₂ with an oxide layer of 75% Dy and 25% Ge", "family": "dipole layers between amorphous silica and largely crystalline hafnia", "design": {"dopant": "Ge", "codopant": "Dy", "share": 75}, "added_cations_1e14_per_cm2": {"Dy": 5.44, "Ge": 1.81}, "method": "Learned potentials made this structure. NEP89 quenched the two films, and PET-MAD relaxed them, and then, with every mass set to 25 u, melted the middle of the stack at 5000 K, held it at 3200 K for 4.5 ps, cooled it to 1400 K in 9 ps and then to 100 K, and relaxed it. r²SCAN in our DFT code at 500 eV (PAW, Γ point, dipole correction) then relaxed it for up to 12 steps, towards 0.12 eV/Å. Atoms tagged 0 stayed where the potentials put them, and those tagged 2 moved as one body. The undoped stacks' and crystalline oxides' values were calculated beforehand in our DFT code, with the same PAW files. A threshold shift is the vacuum step of a blank, which is the same stack with a layer of HfO₂, less this stack's. The learned potential is poor for open 4f shells, so it melted Y in place of Dy, and only the DFT relaxation tells the two apart. There Dy is trivalent, with its 4f electrons held in the core, so their levels are left out of the gap.", "check_against_measurements": "This method missed its check: for six elements, differences between mean shifts were 0.32 V off, where 0.25 was allowed and predicting no change gives 0.44. That supports a large change's direction, and not its size. The other quantities are unchecked. Measured with Dy alone, in other stacks: about −0.25 V from a 1 nm cap, of which an unknown share reached the interface (Van Elshocht et al., Journal of Vacuum Science and Technology B 27, 209, 2009). No measured shift was compared for Ge.", "limits": "There is no silicon channel, gate metal or fixed charge, and the layer was put at the interface by hand. The potentials have no explicit long-range electrostatics. PET-MAD's energies favour large dipoles more than r²SCAN's do, so it probably exaggerates differences between layers. The slab's free faces can set its gap. The melt's height is fixed by an assumed volume for each oxide, which the added thickness mostly repeats.", "note": "This is one small glass. Its step scatters from glass to glass by 0.6 to 1.2 V, depending on the layer, so only the mean of many is a prediction. A state's shares are as our DFT code divides it among the atoms, and another division would give other shares.", "caution": "Some of these results are doubtful; see the notes after them.", "zero_of_the_shifts": "The blank only adds HfO₂ to HfO₂, which should shift nothing, yet its vacuum step lies 0.26 ± 0.05 V from that of the stack with no layer, for an unknown cause. So the zero of these shifts is unsure by about that much, and those from the blank were mostly more negative than the measured ones.", "threshold_shift_of_all_cells_V": {"mean": -0.312, "standard_error": 0.073, "cells": 125, "mean_from_the_stack_with_no_layer": -0.043}, "r2SCAN": {"vacuum_step_hafnia_less_silica_eV": -1.34, "slab_gap_eV": 3.608, "highest_filled_state_shares": {"O": 0.95, "Si": 0.04, "Hf": 0.0, "Dy": 0.01, "Ge": 0.0}, "lowest_empty_state_shares": {"O": 0.48, "Si": 0.0, "Hf": 0.52, "Dy": 0.0, "Ge": 0.0}, "threshold_shift_V": -0.248, "largest_force_left_eV_per_angstrom": 0.064, "dopants": {"Dy": {"effective_coordination_number": 5.73, "oxygen_bond_angstrom": 2.283, "share_of_its_oxygens_on_Si": 0.35, "share_of_its_oxygens_on_Hf": 0.71}, "Ge": {"effective_coordination_number": 3.98, "oxygen_bond_angstrom": 1.758, "share_of_its_oxygens_on_Si": 0.5, "share_of_its_oxygens_on_Hf": 0.25}}, "Si_O_Si_bridges": 41, "oxygens_on_one_Si": 14, "O_O_bonds": 0}, "structure_from_the_learned_potentials": {"cell_angstrom": [10.5, 10.5, 29.0], "elements": "O Si O O Si O O O O O O O Si Si O O Si Si O O Si O O O O O O Si Si O Si Si O Si Si Si O Si O O O Si Si O O O O O Si Si O O Si Si O O O O O O Si O O O O Si O O O O Si O O O O Hf O O Hf O O O O O O O Hf O O O O O O Hf O O O O Hf O O O Hf Hf O O Hf Hf O O O O O O O O Hf O Hf O Hf Hf O Hf O Hf O Hf O Hf Hf O Hf O O Hf O Hf Hf O O Hf O Hf O O Dy O O O Dy Ge O Ge Dy Dy O O O Dy O O O O Dy", "tags": "111010100010011100000100100111111011000101011111000100100001010010110010122222112211112221212122112212111122211111121222122221212111212122211211111111111111111111111", "positions_angstrom": [[2.221, 5.106, 10.217], [6.478, 8.501, 16.608], [0.683, 4.121, 12.098], [10.174, 3.996, 5.141], [4.741, 5.435, 11.638], [6.128, 1.006, 5.619], [4.206, 9.602, 10.352], [4.032, 7.667, 8.242], [0.287, 7.834, 7.457], [8.171, 8.088, 7.806], [3.553, 4.469, 12.386], [9.475, 1.37, 5.532], [5.433, 10.312, 6.513], [3.4, 4.127, 9.483], [9.819, 8.436, 9.787], [5.044, 1.06, 13.893], [9.619, 8.668, 8.207], [2.504, 10.096, 6.775], [2.319, 4.42, 5.519], [2.261, 8.677, 5.973], [0.765, 8.012, 5.912], [7.075, 6.746, 9.963], [1.303, 0.606, 6.402], [10.314, 9.224, 5.302], [0.12, 0.214, 10.531], [5.412, 8.695, 6.196], [7.575, 3.194, 5.443], [3.137, 7.302, 13.204], [6.06, 0.817, 15.111], [4.731, 4.916, 10.103], [7.547, 6.145, 11.4], [9.09, 0.828, 10.794], [10.289, 3.958, 9.64], [4.936, 7.294, 6.938], [2.067, 5.044, 11.826], [9.816, 3.862, 11.143], [6.409, 2.52, 7.745], [6.594, 1.3, 8.806], [6.242, 6.45, 7.385], [3.199, 2.65, 10.061], [8.523, 5.543, 8.365], [0.511, 9.095, 10.694], [10.264, 0.127, 6.186], [8.162, 1.082, 9.483], [0.146, 8.767, 12.26], [6.682, 6.986, 15.98], [4.226, 6.943, 12.01], [8.084, 7.386, 12.247], [9.132, 2.937, 5.849], [0.816, 5.0, 5.773], [6.099, 10.469, 7.996], [1.921, 8.417, 10.272], [6.217, 2.586, 6.12], [9.75, 4.507, 8.239], [2.754, 8.856, 13.322], [9.269, 3.171, 7.454], [0.504, 5.069, 7.371], [4.152, 6.164, 6.062], [0.719, 6.55, 5.209], [8.379, 10.325, 11.899], [3.755, 4.588, 6.292], [1.838, 6.375, 12.715], [2.544, 9.824, 8.367], [3.454, 4.271, 7.856], [6.396, 9.768, 15.54], [7.463, 6.754, 8.378], [6.286, 5.394, 12.125], [5.494, 1.716, 16.367], [3.888, 0.28, 6.372], [4.923, 3.544, 5.794], [3.297, 8.78, 9.341], [9.679, 10.195, 7.649], [2.792, 6.029, 17.375], [2.757, 2.44, 21.839], [0.031, 2.432, 22.034], [4.161, 7.682, 22.329], [2.789, 0.683, 23.79], [8.041, 0.684, 23.79], [9.459, 2.612, 18.846], [5.064, 8.315, 17.357], [0.025, 5.929, 22.038], [8.035, 4.183, 23.805], [2.522, 0.552, 19.277], [8.914, 1.781, 17.029], [6.944, 2.747, 18.904], [9.26, 3.776, 14.845], [9.408, 4.179, 22.329], [2.785, 4.181, 23.8], [0.35, 0.677, 23.849], [2.468, 8.888, 17.956], [2.748, 5.926, 21.842], [9.717, 6.99, 17.782], [7.998, 5.926, 21.844], [5.468, 3.562, 17.595], [8.008, 2.442, 21.844], [0.032, 9.427, 22.03], [4.657, 1.069, 20.197], [4.099, 7.554, 20.183], [1.499, 2.431, 23.421], [8.038, 7.68, 23.795], [9.221, 7.684, 20.204], [5.596, 7.686, 23.859], [8.552, 9.414, 19.354], [1.431, 4.296, 17.137], [8.89, 0.909, 20.062], [0.777, 9.07, 15.962], [4.161, 4.183, 22.329], [6.75, 2.435, 23.426], [5.278, 9.431, 22.037], [0.849, 2.176, 18.354], [10.414, 0.622, 14.463], [9.435, 4.132, 20.204], [10.1, 9.979, 18.136], [4.089, 4.056, 20.221], [4.708, 4.351, 15.804], [0.346, 7.68, 23.854], [10.121, 5.973, 19.524], [5.601, 0.683, 23.852], [9.413, 7.678, 22.326], [5.594, 4.183, 23.858], [1.168, 7.47, 17.236], [4.167, 0.685, 22.325], [2.786, 7.68, 23.796], [6.745, 5.932, 23.429], [5.282, 2.436, 22.036], [6.654, 1.469, 20.299], [5.274, 5.934, 22.043], [1.717, 10.189, 14.378], [2.756, 9.43, 21.841], [3.307, 5.844, 19.509], [4.655, 6.282, 16.311], [3.451, 3.004, 17.741], [1.498, 9.427, 23.421], [5.094, 5.431, 18.212], [8.008, 9.43, 21.842], [2.735, 2.556, 19.619], [0.344, 4.178, 23.855], [9.418, 0.679, 22.324], [6.748, 9.432, 23.423], [3.701, 6.853, 14.664], [0.671, 5.872, 16.02], [1.494, 5.927, 23.425], [6.656, 10.141, 19.454], [1.489, 0.102, 17.678], [2.561, 0.568, 15.991], [2.295, 1.405, 13.398], [4.122, 1.061, 11.237], [9.912, 4.396, 17.744], [1.706, 4.367, 19.303], [9.422, 2.322, 11.571], [8.9, 5.761, 16.138], [8.177, 2.79, 15.788], [8.81, 8.664, 14.431], [8.924, 8.834, 12.733], [3.612, 2.375, 15.13], [9.139, 10.102, 15.957], [7.58, 1.428, 14.813], [5.785, 1.572, 10.151], [7.801, 8.893, 17.47], [0.398, 2.586, 13.816], [1.355, 6.846, 19.281], [1.63, 3.275, 15.467], [8.703, 4.977, 11.412], [7.274, 4.08, 16.551], [4.26, 9.478, 19.233]]}, "structure_after_r2SCAN": {"cell_angstrom": [10.5, 10.5, 29.0], "elements": "O Si O O Si O O O O O O O Si Si O O Si Si O O Si O O O O O O Si Si O Si Si O Si Si Si O Si O O O Si Si O O O O O Si Si O O Si Si O O O O O O Si O O O O Si O O O O Si O O O O Hf O O Hf O O O O O O O Hf O O O O O O Hf O O O O Hf O O O Hf Hf O O Hf Hf O O O O O O O O Hf O Hf O Hf Hf O Hf O Hf O Hf O Hf Hf O Hf O O Hf O Hf Hf O O Hf O Hf O O Dy O O O Dy Ge O Ge Dy Dy O O O Dy O O O O Dy", "tags": "111010100010011100000100100111111011000101011111000100100001010010110010122222112211112221212122112212111122211111121222122221212111212122211211111111111111111111111", "positions_angstrom": [[2.226, 5.13, 10.104], [6.431, 8.778, 16.083], [0.602, 4.269, 11.991], [10.174, 3.996, 5.141], [4.684, 5.458, 11.562], [6.128, 1.006, 5.619], [4.261, 9.588, 10.292], [4.032, 7.667, 8.242], [0.287, 7.834, 7.457], [8.171, 8.088, 7.806], [3.448, 4.593, 12.355], [9.475, 1.37, 5.532], [5.433, 10.312, 6.513], [3.385, 4.086, 9.457], [9.826, 8.42, 9.785], [5.024, 1.236, 13.404], [9.619, 8.668, 8.207], [2.504, 10.096, 6.775], [2.319, 4.42, 5.519], [2.261, 8.677, 5.973], [0.765, 8.012, 5.912], [7.029, 6.767, 9.95], [1.303, 0.606, 6.402], [10.314, 9.224, 5.302], [0.135, 0.203, 10.486], [5.412, 8.695, 6.196], [7.575, 3.194, 5.443], [3.075, 7.518, 12.807], [6.128, 1.089, 14.557], [4.744, 4.813, 10.089], [7.483, 6.1, 11.352], [9.102, 0.8, 10.756], [10.311, 3.95, 9.611], [4.936, 7.294, 6.938], [1.996, 5.154, 11.693], [9.753, 3.862, 11.074], [6.409, 2.52, 7.745], [6.594, 1.3, 8.806], [6.242, 6.45, 7.385], [3.131, 2.63, 10.032], [8.523, 5.543, 8.365], [0.547, 9.094, 10.637], [10.264, 0.127, 6.186], [8.166, 1.065, 9.464], [0.197, 8.785, 12.217], [6.589, 7.268, 15.454], [4.18, 7.004, 11.702], [8.211, 7.237, 12.217], [9.132, 2.937, 5.849], [0.816, 5.0, 5.773], [6.099, 10.469, 7.996], [1.938, 8.398, 10.218], [6.217, 2.586, 6.12], [9.75, 4.507, 8.239], [2.796, 9.103, 12.821], [9.269, 3.171, 7.454], [0.504, 5.069, 7.371], [4.152, 6.164, 6.062], [0.719, 6.55, 5.209], [8.387, 10.244, 11.829], [3.755, 4.588, 6.292], [1.764, 6.567, 12.432], [2.544, 9.824, 8.367], [3.454, 4.271, 7.856], [6.55, 10.051, 14.995], [7.463, 6.754, 8.378], [6.201, 5.467, 12.145], [5.579, 1.971, 15.819], [3.888, 0.28, 6.372], [4.923, 3.544, 5.794], [3.328, 8.777, 9.314], [9.679, 10.195, 7.649], [2.771, 6.265, 16.894], [2.74, 2.663, 21.272], [0.014, 2.655, 21.467], [4.144, 7.905, 21.762], [2.772, 0.906, 23.223], [8.024, 0.907, 23.223], [9.45, 2.839, 18.271], [4.996, 8.676, 16.794], [0.008, 6.152, 21.471], [8.018, 4.406, 23.238], [2.466, 0.721, 18.821], [8.897, 2.061, 16.425], [6.973, 2.996, 18.345], [9.271, 4.071, 14.315], [9.391, 4.402, 21.762], [2.768, 4.404, 23.232], [0.334, 0.9, 23.282], [2.387, 9.062, 17.552], [2.732, 6.149, 21.275], [9.617, 7.236, 17.182], [7.982, 6.15, 21.277], [5.494, 3.83, 17.077], [7.991, 2.666, 21.276], [0.015, 9.65, 21.463], [4.617, 1.355, 19.615], [4.073, 7.766, 19.632], [1.482, 2.654, 22.854], [8.021, 7.903, 23.228], [9.138, 7.934, 19.65], [5.58, 7.91, 23.292], [8.461, 9.673, 18.872], [1.372, 4.564, 16.656], [8.85, 1.158, 19.523], [0.758, 9.29, 15.546], [4.144, 4.406, 21.762], [6.733, 2.658, 22.859], [5.261, 9.654, 21.47], [0.832, 2.356, 17.827], [10.354, 0.65, 13.988], [9.4, 4.338, 19.65], [10.007, 10.236, 17.631], [4.134, 4.27, 19.672], [4.675, 4.612, 15.304], [0.33, 7.903, 23.287], [9.909, 6.207, 18.923], [5.584, 0.906, 23.284], [9.396, 7.901, 21.759], [5.577, 4.406, 23.291], [1.122, 7.667, 16.752], [4.15, 0.908, 21.758], [2.769, 7.903, 23.229], [6.728, 6.155, 22.862], [5.265, 2.658, 21.469], [6.622, 1.75, 19.752], [5.258, 6.158, 21.476], [1.696, 10.313, 13.968], [2.739, 9.653, 21.274], [3.281, 6.039, 18.994], [4.623, 6.524, 15.833], [3.568, 3.091, 17.199], [1.481, 9.65, 22.854], [5.082, 5.685, 17.706], [7.991, 9.653, 21.275], [2.802, 2.717, 19.056], [0.327, 4.402, 23.288], [9.401, 0.902, 21.757], [6.731, 9.655, 22.856], [3.574, 7.179, 14.302], [0.663, 6.116, 15.489], [1.477, 6.15, 22.858], [6.587, 10.416, 18.958], [1.44, 0.293, 17.224], [2.545, 0.734, 15.566], [2.27, 1.539, 13.045], [4.094, 1.042, 11.198], [9.886, 4.637, 17.222], [1.8, 4.495, 18.723], [9.444, 2.305, 11.505], [8.882, 6.168, 15.403], [8.135, 3.116, 15.223], [8.89, 8.486, 14.336], [8.97, 8.757, 12.63], [3.606, 2.569, 14.731], [9.092, 10.292, 15.562], [7.577, 1.782, 14.181], [5.79, 1.607, 10.136], [7.706, 9.122, 17.024], [0.375, 2.655, 13.556], [1.207, 6.917, 18.738], [1.634, 3.442, 15.088], [8.533, 4.855, 11.282], [7.249, 4.408, 15.983], [4.212, 9.703, 18.716]]}, "notes_on_the_results": {"known_limit": "Where our DFT code holds a lanthanide's 4f shell in the core, it uses pslibrary's PAW files with an added f projector. That projector was set by agreement with VASP, so a repeat in VASP isn't wholly independent. "}, "run_times": ["melt and quench of 2 cells with the learned potential PET-MAD, 64 runs (165 atoms): 2,456 to 5,057 s each on 4 vCPUs (AMD EPYC, Intel Xeon).", "r²SCAN relaxation in our DFT code, 128 runs (165 atoms): 150 to 1,393 s each on 16 vCPUs (AMD EPYC, Intel Xeon).", "HSE06 single point in our DFT code, 3 runs (165 atoms): 461 to 1,679 s each on 16 vCPUs (AMD EPYC, Intel Xeon)."]}